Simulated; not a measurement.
{"formula": "SrCrF5", "space_group": "P2_1/c", "property": "band gap", "method": {"name": "HSE06, without phonons or spin–orbit coupling", "program": "dft", "known_error": "In our tests on 44 magnetic insulators of 3d metals, HSE06 missed the measured gap, mostly an edge of absorption, by 0.7 eV on average, and was usually too wide."}, "notes": ["Excitations within a partly filled d shell can absorb light far below this gap.", "Coordinates of k are in the reciprocal axes of the conventional cell.", "The remaining notes are on the crystal's structure and ground state.", "r²SCAN+U can choose the wrong magnetic order, or give one to a crystal that really has none."], "caution": "The crystal's structure or ground state is in some doubt; see the notes after the results.", "structure": {"cell": {"a": 5.626, "b": 10.537, "c": 7.706, "beta": 109.51}, "sites": [["Sr", "4e", 0.0322, 0.0206, 0.2569], ["Cr", "4e", 0.3887, 0.2464, 0.5978], ["F", "4e", 0.1074, 0.1301, 0.5544], ["F", "4e", 0.155, 0.1159, 0.0079], ["F", "4e", 0.3394, 0.6443, 0.3624], ["F", "4e", 0.3619, 0.2096, 0.3406], ["F", "4e", 0.4003, 0.6071, 0.8177]], "relaxed_in": "r²SCAN+U (U = 1 eV on Cr)", "starting_structure": "a guess, made by putting other elements into a known structure and scaling its cell"}, "values": {"band_gap_eV": 5.14, "gap_type": "direct", "valence_top_at": "zone-boundary point k = (0.5, 0, 0)", "conduction_bottom_at": "zone-boundary point k = (0.5, 0, 0)", "least_direct_gap_eV": 5.14, "sizes_of_the_largest_moments_within_atomic_spheres_μB": {"Cr": 2.38}}, "ground_state": {"method": "r²SCAN+U", "program": "dft", "energy_above_hull_meV_per_atom": 26, "band_gap_eV": 3.33, "magnetic_order": "antiferromagnetic", "kind_of_order_is_decided_in_this_method": false}, "notes_on_the_results": {"notes": ["The valence bands are as high at the zone-boundary point k = (0.5, 0, −0.5), to within 0.01 eV.", "The remaining notes are on the crystal's structure and ground state.", "The crystal lies 26 meV per atom above another structure of this formula, one built by analogy with a form of BaCrF₅, in space group P2_12_12_1.", "The magnetic order is undecided, since the lowest states are too close to rank with confidence.", "The gap depends on the order: in r²SCAN+U and on the same k-points, another state, with a net moment of 1.5 μB per formula unit, has a gap that is 0.43 eV narrower."]}, "run_times": {"this_property": ["HSE06 single point with band energies (28 atoms, 12 k-points, bands at 6 k-points, spin-polarised): 79 s on 16 vCPUs (Intel Xeon)."]}}